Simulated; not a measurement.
{"step": "cyclo[C(CCH3)CCHCHCH]* → cyclo[C(CCH2)CCHCHCH]* + H*", "face": "NiSi(111)", "about": "Part of a network of reactions for the thermal atomic layer deposition of NiSi on itself. The slab was cut from the crystal at rev-vdW-DF2's lattice (a = 5.156, b = 3.364, c = 5.600 Å), and is 8.2 Å thick, with its lowest 57% of atoms held and Ni and Si outermost. In rev-vdW-DF2 it had the lowest surface energy, by only 1 to 3%, of 39 endings of 9 low-index faces that aren't polar, each in its smallest cell, at chemical potentials midway between those of the film's equilibria with its two neighbouring solids. In rev-vdW-DF2's tests of this slab with Cl, CO and an adatom, a finer k-mesh than the energies' moved an energy of adsorption by up to 0.01 eV (0.8%), a wider cell (where the site was the same) by 0.009 eV (0.7%), and more held layers by 0.03 eV (2.3%), where the percentages are of those energies' mean size.", "method": "Plane-wave PAW DFT in our DFT code. rev-vdW-DF2 made the structures and vibrations, from starts that learned potentials proposed, and r²SCAN+rVV10, optB88-vdW and RPBE are single points on those structures. optB88-vdW is close kin to rev-vdW-DF2, so their agreement shows little, and RPBE has no dispersion, so it binds large fragments too weakly. A star marks what is adsorbed. Each fragment is alone in its cell on a clean face, where a film that grows is crowded and rough. Energies are electronic, with no zero-point energy unless they say so. The slab is Ni42Si48, with its lowest 51 atoms held, in a cell of 1.16 nm² by 27.5 Å, with a dipole correction. Its k-mesh is 2×2 shifted for structures and 3×3 shifted for energies, which are extrapolated from a Gaussian smearing of 0.2 eV. Each energy had a search for lower electronic states. rev-vdW-DF2's also tested for a magnet, and the other methods have spin only where it found one. Wavenumbers are with the slab held still, so by the reduced mass the stretch of a bond to one of its atoms is too low, by up to about half where that atom is much the lighter. Reactants and products are each at their lowest found, and apart, from runs that aren't among those timed here. Atoms count as bonded within 1.22 times the sum of their covalent radii plus 0.1 Å, and hollows of different stacking aren't told apart.", "search": "The learned potential PET-MAD began 18 scans and 40 guesses with the bonds half made, and refined the lowest, which it also tried at 24 other places. Another learned potential climbed from 32 copies of the lowest tops. DFT tried 3 of the lowest paths, and a lower one may exist. Moves between sites and conformers are taken to be faster than the step. One calculator jumped between all these structures, which is the likely cause of any warning on its trajectory's energy.", "known_errors": ["Against 15 barriers of small molecules on Ru, Rh, Ir and NiAl, derived from measurements (three are those of functionals that match molecular beams, one of them RPBE), the mean absolute error was 0.41 eV (46% of the mean size) in rev-vdW-DF2, 0.50 (55%) in r²SCAN+rVV10, 0.35 (39%) in optB88-vdW and 0.16 (18%) in RPBE. On average rev-vdW-DF2 put the 7 from the gas 0.56 eV (77%) too low, the 5 splittings on the surface 0.29 eV (31%) too low and the 3 recombinations 0.28 eV (22%) too high. In rev-vdW-DF2, 29 differences between them of over 0.2 eV (0.87 on average) were 58% off, and 86% had the right sign. So rev-vdW-DF2 missed our pass mark (0.2 eV and 25%, with differences under 50% off and 85% right in sign). RPBE met it. Trends between faces are barely tested. No measured case had a halogen, a precursor or a large ligand, or was on Mo or a silicide.", "A random 162 steps were searched again on PET-MAD alone, about three times as hard and from another seed. In rev-vdW-DF2 its top was over 0.1 eV lower (about 14% of a typical barrier) in 24, and that much higher in 11. Only 10 of the lower ones were converged saddles that lead to the products, and those were at most 0.5 eV lower.", "As a test of the program alone, VASP made r²SCAN+rVV10 single points on the same structures for 1099 steps of smaller fragments without spin. Its barriers differed from our DFT code's by a mean 0.004 eV (0.6% of their mean size), and by at most 0.03."], "outcome": "The top is a saddle that was converged on DFT's forces, with a negative curvature along its mode. DFT relaxations from its two sides gave the structures before and after it. Those could stop at 0.05 eV/Å, so either may be a shelf and no true minimum.", "top_above_the_reactants_eV": {"rev-vdW-DF2": 0.94, "r²SCAN+rVV10": 0.91, "optB88-vdW": 1.01, "RPBE": 1.25, "range": "0.34 eV, 33% of their mean size (0.10 eV without RPBE)"}, "reaction_energy_eV": {"rev-vdW-DF2": -0.2, "r²SCAN+rVV10": -0.43, "optB88-vdW": -0.11, "RPBE": 0.15, "range": "0.58 eV, 261% of their mean size (0.32 eV without RPBE)", "signs": "differ, but only by RPBE's"}, "rates": {"about": "By transition-state theory, at kT/h over the highest in free energy of the top and the two sides, with no tunnelling, diffusion or count of equivalent paths. Where two fragments meet, a constant is per site, and is to be multiplied by both coverages. The adsorbate's atoms vibrate harmonically on a rigid slab, with imaginary modes and those under 50 cm⁻¹ raised to that, which understates the entropy of what is loosely bound.", "°C": [200, 300, 400], "forward": {"rev-vdW-DF2_zero_point_change_to_the_top_eV": -0.16, "rev-vdW-DF2_prefactor_over_the_top_at_300_°C_per_s": "6.6e+11", "log10_rate_constant_per_s": {"rev-vdW-DF2": [3.5, 5.0, 6.0], "r²SCAN+rVV10": [3.8, 5.2, 6.2], "optB88-vdW": [2.7, 4.3, 5.5], "RPBE": [0.3, 2.3, 3.7], "range": [3.5, 2.9, 2.5], "range_without_RPBE": [1.1, 0.9, 0.7]}}, "backward": {"rev-vdW-DF2_zero_point_change_to_the_top_eV": -0.05, "rev-vdW-DF2_prefactor_over_the_top_at_300_°C_per_s": "8.6e+12", "log10_rate_constant_per_s": {"rev-vdW-DF2": [1.2, 3.3, 4.7], "r²SCAN+rVV10": [-0.9, 1.6, 3.3], "optB88-vdW": [1.4, 3.5, 4.9], "RPBE": [1.7, 3.7, 5.1], "range": [2.6, 2.1, 1.8], "range_without_RPBE": [2.3, 1.9, 1.6]}}}, "in_rev-vdW-DF2": {"apart": {"cyclo[C(CCH3)CCHCHCH]*": "C to 1 Ni and 1 Si; C to 2 Si", "cyclo[C(CCH2)CCHCHCH]*": "C to 1 Si (×3); C to 2 Si; C to 1 Ni and 1 Si", "H*": "H to 1 Si"}, "along_the_path": {"before": {"eV_against_the_top_on_the_structures_mesh": -0.93, "parting_C1–H2_Å": 1.1, "bonded": "C to 1 Ni and 1 Si (×2); C to 1 Ni; C to 1 Si"}, "top": {"eV_against_the_top_on_the_structures_mesh": 0.0, "parting_C1–H2_Å": 1.57, "bonded": "H to 1 Si; C to 1 Si (×2); C to 1 Ni; C to 1 Ni and 1 Si"}, "after": {"eV_against_the_top_on_the_structures_mesh": -0.59, "parting_C1–H2_Å": 3.24, "bonded": "H to 1 Si; C to 1 Si (×2); C to 1 Ni and 1 Si"}}, "at_the_top": {"bonds_to_the_slab_Å": {"H2–Si(s)": [1.71], "C5–Si(s)": [1.88], "C6–Ni(s)": [2.34], "C7–Si(s)": [1.89], "C7–Ni(s)": [2.06], "C8–Si(s)": [2.02]}, "own_bonds_Å": {"C1–C5": 1.4, "C5–C6": 1.44, "C6–C7": 1.45, "C7–C8": 1.5, "C8–C10": 1.46, "C6–C12": 1.45, "C10–C12": 1.36}, "bader_charge_e": -2.27, "bader_charges_e": {"C1": -0.07, "C5": -0.69, "C6": -0.06, "C7": -0.8, "C8": -0.49, "C10": -0.03, "C12": -0.03}, "work_function_eV": {"clean": 4.92, "with_it": 4.45}, "d_band_centre_of_the_bonded_atoms_when_clean_eV": -2.02, "largest_move_of_a_slab_atom_Å": 0.27, "wavenumbers_cm-1": "1097i 117 149 217 256 285 326 337 356 488 536 557 607 644 700 749 810 863 897 923 934 954 1012 1028 1063 1087 1189 1203 1243 1263 1347 1394 1463 1500 2817 3006 3081 3108 3129", "structure_Å": "C1 0.00 0.00 2.27; H2 -0.51 -1.18 1.36; H3 -0.05 -0.58 3.20; H4 -0.82 0.71 2.14; C5 1.24 0.24 1.67; C6 2.33 -0.67 1.89; C7 3.49 -0.81 1.03; C8 4.17 -2.08 1.48; H9 5.27 -2.12 1.51; C10 3.48 -2.49 2.70; H11 3.78 -3.35 3.30; C12 2.40 -1.69 2.93; H13 1.68 -1.80 3.74; Si(s) -0.14 -1.95 -0.12; Si(s) 1.41 1.04 -0.02; Ni(s) 2.03 -1.30 -0.34; Si(s) 3.95 0.39 -0.35; Si(s) 3.59 -3.22 -0.07"}}, "run_times": ["a search for a fragment's poses with the learned potential PET-MAD (103 atoms): 1,149 s on 16 vCPUs (AMD EPYC).", "a search for a step's saddles with the learned potential PET-MAD (103 atoms): 717 s on 16 vCPUs (AMD EPYC).", "rev-vdW-DF2 search for a saddle and its ends in our DFT code, with the learned potential PET-MAD choosing the steps (103 atoms): 1,061 s on 16 vCPUs (AMD EPYC).", "rev-vdW-DF2 relaxation of a slab in our DFT code (90 atoms): 40 s on 16 vCPUs (AMD EPYC).", "rev-vdW-DF2 single point on a slab in our DFT code, with a search for lower electronic states, 3 runs (90 to 103 atoms): 25 to 512 s each on 16 vCPUs (AMD EPYC).", "r²SCAN+rVV10 single point on a slab in our DFT code, with a search for lower electronic states, 2 runs (90 to 103 atoms): 171 to 261 s each on 16 vCPUs (AMD EPYC).", "optB88-vdW single point on a slab in our DFT code, with a search for lower electronic states, 2 runs (90 to 103 atoms): 38 to 87 s each on 16 vCPUs (AMD EPYC).", "RPBE single point on a slab in our DFT code, with a search for lower electronic states, 2 runs (90 to 103 atoms): 40 to 73 s each on 16 vCPUs (AMD EPYC).", "searches for saddles and their ends with a learned potential, and not DFT (103 atoms): 15 s on one shared H100.", "rev-vdW-DF2 force constants of an adsorbate by finite differences in our DFT code, 3 runs (103 atoms): 640 to 793 s each on 16 vCPUs (AMD EPYC)."]}